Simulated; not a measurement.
{"formula": "Rb2Cu2ZrTe4", "space_group": "C222", "property": "refractive index and optical absorption", "method": {"name": "r²SCAN+rVV10 by independent particles, moved to HSE06's gap, without excitons, local fields, phonons or spin–orbit coupling", "program": "dft", "known_error": "In our tests on 54 crystals with direct gaps over 1.2 eV, it missed the refractive index measured below the gap by 3% on average, while Abbe numbers were about a quarter too high, and absorption near the edge was often only half the measured."}, "notes": ["If p, d or f levels of Te form a band edge, spin–orbit coupling mixes them, which can brighten a weak or forbidden transition, though not one that parity forbids, and can shrink the spread between polarisations.", "The onsets share the error of HSE06's gap. In our tests on nine compounds of Cu with an early transition metal, HSE06 was usually too wide, by 0.3 eV on average, and in two such oxides of Ag it was within 0.25.", "Coordinates of k are in the reciprocal axes of the conventional cell.", "The remaining notes are on the crystal's structure and ground state.", "r²SCAN+rVV10 puts Cu's and Ag's filled d levels too high, so such a compound's gap is typically 0.6 to 1.1 eV too narrow, and can close."], "caution": "Some of these results are doubtful; see the notes after them.", "values": {"refractive_index_at_long_wavelengths": 2.61, "electronic_permittivity": 6.79, "refractive_index_at_589_nm": 3.02, "refractive_index_at_589_nm_by_polarisation": {"along a": 3.13, "along b": 2.89, "along c": 3.05}, "birefringence_at_long_wavelengths": 0.13, "birefringence_at_589_nm": 0.243, "abbe_number": null, "onset_of_direct_absorption_at_1_per_μm_eV": 2.29, "onset_above_band_gap_eV": 0.45, "onset_of_direct_absorption_at_10_per_μm_eV": 2.57, "direct_absorption_at_589_nm_per_μm": 0.3, "efficiency_of_an_ideal_solar_cell_0.5_μm_thick_by_direct_absorption_percent": 14.6}, "structure": {"cell": {"a": 6.181, "b": 14.718, "c": 6.178}, "sites": [["Rb", "4k", 0.25, 0.25, 0.2468], ["Cu", "2a", 0, 0, 0], ["Cu", "2c", 0.5, 0, 0.5], ["Zr", "2b", 0, 0.5, 0], ["Te", "8l", 0.2399, 0.1024, 0.7398]], "relaxed_in": "r²SCAN+rVV10", "starting_structure": "a calculated one, made by putting other elements into a structure from the Materials Project or the Crystallography Open Database and relaxing it with the learned potential PET-OMat"}, "ground_state": {"method": "r²SCAN+rVV10", "program": "dft", "energy_above_hull_meV_per_atom": 0, "magnetic_order": "none"}, "notes_on_the_results": {"notes": ["Every transition is moved up by 0.46 eV, which makes the least direct gap 2.08 eV, as in HSE06. The band gap in HSE06 is 1.84 eV, and without phonons nothing is absorbed between the two.", "The transition across r²SCAN+rVV10's least direct gap, at the zone-boundary point k = (0, 0, 0.5), is weak: its Kane energy 2|p|²/m is 0.35 eV, as a mean over polarisations (1.0 along a, 0.00 along b and 0.00 along c). The first transition at that point whose mean Kane energy is 1 eV or more lies 1.27 eV higher.", "Some polarisation reaches 1 per μm at 2.11 eV, and at 2.38 eV all of them do, a spread of 0.27 eV. By axis, it is first reached at 2.11 eV along a, 2.38 eV along b and 2.32 eV along c.", "Up to 9 eV, the mean ε₂, smoothed by 0.1 eV, has peaks of 10 at 3.2 eV, 7.7 at 3.9 eV, 8.2 at 5.5 eV and 7.3 at 7.2 eV.", "Light of 589 nm lies above the direct gap, so the index there is the real part of a complex one, which we haven't tested and which can change fast with the wavelength. The mean index rises by 0.4509 from 656 to 486 nm, for an Abbe number of 4.5, which doesn't count, since the crystal absorbs at or near those wavelengths.", "Sunlight (AM1.5G) offers 18.6 mA/cm² above the band gap of 1.84 eV, of which a film 500 nm thick on a mirror, with no reflection at its front, absorbs 10.4 by direct transitions. With only the radiative loss of a perfect absorber with that gap, a film's efficiency would be 14.6%."]}, "run_times": {"this_property": ["HSE06 single point with band energies (9 atoms, 75 k-points, bands at 6 k-points): 34 s on 16 vCPUs (Intel Xeon 6975P-C).", "r²SCAN+rVV10 single point with independent-particle optics (9 atoms, 64 k-points, 32-point k-mesh for the optics, 121 bands, k·p interpolation between the k-points): 72 s on 4 vCPUs (Intel Xeon).", "r²SCAN+rVV10 single point with independent-particle optics (9 atoms, 64 k-points, 1 k-point for the optics, 23 empty bands): 58 s on 4 vCPUs (Intel Xeon).", "Together these used 18 vCPU-minutes."]}}